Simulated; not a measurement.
{"formula": "Ca2Pt4GeSb3", "space_group": "P-4m2", "property": "electric field gradients and quadrupole couplings", "method": {"name": "r²SCAN", "program": "dft", "known_error": "In our tests on 74 crystals, 83 quadrupole couplings of various elements lay typically 10% from the measured ones, and within 25% four times in five, though small ones can be far off."}, "notes": ["Spin–orbit coupling is left out, which can move the gradients at and beside Pt and Sb. In our tests it moved some heavy elements' by next to nothing, and Bi's in Bi₂Se₃ by over half."], "caution": "Some of these results are doubtful; see the notes after them.", "structure": {"cell": {"a": 4.535, "c": 10.55}, "sites": [["Ca", "2g", 0, 0.5, 0.2462], ["Pt", "1a", 0, 0, 0], ["Pt", "1b", 0.5, 0.5, 0], ["Pt", "2g", 0, 0.5, 0.6214], ["Ge", "1c", 0.5, 0.5, 0.5], ["Sb", "1d", 0, 0, 0.5], ["Sb", "2g", 0, 0.5, 0.8669]], "relaxed_in": "r²SCAN", "starting_structure": "a calculated one from the Alexandria database"}, "values": {"sites": null}, "ground_state": {"method": "r²SCAN", "program": "dft", "energy_above_hull_meV_per_atom": 90, "magnetic_order": "none"}, "notes_on_the_results": {"notes": ["The gradients are for atoms at rest. Vzz is the tensor's principal value of largest size, in 10²¹ V/m², and η its asymmetry. A site's number counts its element's sites in the structure's order. None is given as a value, since a gradient at Pt didn't settle.", "The gradient at Pt1 didn't settle, since its Vzz of about −0.86 changes by 0.26 on a coarser mesh of k-points.", "At Pt2, Vzz = −1.75 along c and η = 0. A coarser mesh of k-points changes it by 9%.", "At Pt3, Vzz = +5.00 at right angles to c and η = 0.06.", "By Löwdin's projections, Pt2's d orbitals hold 9.16 electrons, and dxy + dx²−y² − (dxz + dyz)/2 − dz² is +0.01, with z along the axis of Vzz; Pt3's d orbitals hold 9.06 electrons, and dxy + dx²−y² − (dxz + dyz)/2 − dz² is +0.03, with z along the axis of Vzz. These counts move charge from anions to cations, so they compare only between sites with like neighbours, and to about 0.03 electron. A positive imbalance makes Vzz more positive, but uneven p orbitals, which aren't counted, often outweigh it.", "Vzz at other sites: Ca +0.36, Ge −6.88, Sb1 −10.6, Sb2 +0.86 (with η = 0.91, so of unsure sign).", "At another element's site that isn't called unsure, a coarser mesh of k-points may change the gradient by up to a quarter, or by 0.04 × 10²¹ V/m² where it is small."]}, "run_times": {"this_property": ["r²SCAN single point with electric field gradients (10 atoms, 1,800 k-points, 800 eV cutoff): 82 s on 16 vCPUs (AMD EPYC).", "r²SCAN single point with electric field gradients (10 atoms, 864 k-points, 800 eV cutoff): 7.5 min on 4 vCPUs (Intel Xeon).", "r²SCAN single point (10 atoms, 384 k-points): 37 s on 4 vCPUs (AMD EPYC).", "Together these used 55 vCPU-minutes."]}}